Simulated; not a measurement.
{"series": "Capture at the (+1/0) level of Be_Si in 4H-SiC, alone and with a neighbouring defect", "what_changes": "the neighbour", "about": "These values are gathered from the members' own records, and the series may have further members that aren't given here. A pair of members is compared in the methods that have both. The methods disagree on it if two put it in opposite orders, each by more than any stated margin, and it's otherwise too close to tell if one is within that margin. Signs are counted likewise. A percentage is null where the mean size is within the margin. Agreement between methods doesn't show that they're right.", "quantities": [{"quantity": "the level above the valence band, in eV", "methods_and_checks": ["DFT, in supercells of 120 to 224 sites, with the screened hybrid HSE06, r²SCAN with 1/ε∞ of exact exchange (DD-r²SCAN), the middle-range hybrid HISS and plain r²SCAN. Each has its own band edges and its own curves, along the line between the two charges' minima. A small v is a vacancy. HSE06's levels passed their lab check, missing 55 measured ones, mostly in Si, Ge and GaN, by 0.13 eV on average (10% of the gap), while HISS's and r²SCAN's failed it. HSE06's differences within a host missed by 0.14 eV, nearly their own mean size, its only three in oxides were about 0.4 eV too shallow, and no gate oxide or silicon nitride was checked."], "members": [{"member": "Be_Si–F_C", "note": "It lies on the hexagonal site of Si and the quasi-cubic site of C. 0 is never the stable charge. Its own record has further notes.", "HSE06": 2.09, "DD-r²SCAN": 2.17, "HISS": 2.45, "r²SCAN": 1.63}, {"member": "Be_Si–P_C", "note": "It lies on the hexagonal site of Si and the quasi-cubic site of C. Its own record has further notes. It's outside the gap in r²SCAN.", "HSE06": 0.13, "DD-r²SCAN": 0.21, "HISS": 0.29, "r²SCAN": -0.04}, {"member": "Be_Si–Cl_C", "note": "It lies on the hexagonal site of C and the quasi-cubic site of Si. Its own record has further notes.", "HSE06": 2.57, "DD-r²SCAN": 2.64, "HISS": 2.92, "r²SCAN": 2.08}, {"member": "Be_Si–Sc_Si", "note": "It lies on the quasi-cubic site of Si and the quasi-cubic site of Si. Its own record has further notes. The search for starts, in HSE06 or r²SCAN, met a state well under its own lowest Be_Si–Sc_Si(+1), at this charge or another, in which the host had rearranged further or another defect had formed. That state wasn't taken as a start.", "HSE06": 0.4, "DD-r²SCAN": 0.48, "HISS": 0.64, "r²SCAN": 0.02}], "agreement": {"margin": 0.03, "all methods": {"on_each_member's_sign": {"agree": 2}, "on_each_pair's_order": {"agree": 6, "disagree": 0}}, "DD-r²SCAN against HSE06": {"on_each_member's_sign": {"agree": 4, "disagree": 0}, "on_each_pair's_order": {"agree": 6, "disagree": 0}, "mean_difference": 0.0775, "mean_absolute_difference_as_percent_of_the_mean_size": 6.0, "mean_absolute_difference_in_changes_between_members_as_percent_of_their_mean_size": 0.3}, "HISS against HSE06": {"on_each_member's_sign": {"agree": 4, "disagree": 0}, "on_each_pair's_order": {"agree": 6, "disagree": 0}, "mean_difference": 0.278, "mean_absolute_difference_as_percent_of_the_mean_size": 21.4, "mean_absolute_difference_in_changes_between_members_as_percent_of_their_mean_size": 7.9}, "r²SCAN against HSE06": {"on_each_member's_sign": {"agree": 2}, "on_each_pair's_order": {"agree": 6, "disagree": 0}, "mean_difference": -0.375, "mean_absolute_difference_as_percent_of_the_mean_size": 28.9, "mean_absolute_difference_in_changes_between_members_as_percent_of_their_mean_size": 11.5}}}, {"quantity": "the mean of the two charges' relaxation energies, in eV", "methods_and_checks": ["DFT, in supercells of 120 to 224 sites, with the screened hybrid HSE06, r²SCAN with 1/ε∞ of exact exchange (DD-r²SCAN), the middle-range hybrid HISS and plain r²SCAN. Each has its own band edges and its own curves, along the line between the two charges' minima. A small v is a vacancy. These missed their lab check: 20 in HSE06, mostly in GaN, were too large by 0.17 eV on average (53% of their mean), as an offset and not a factor, though changes within a host were good to 28%."], "members": [{"member": "Be_Si–F_C", "note": "It lies on the hexagonal site of Si and the quasi-cubic site of C. 0 is never the stable charge. Its own record has further notes.", "HSE06": 0.61, "DD-r²SCAN": 0.72, "HISS": 0.77, "r²SCAN": 0.59}, {"member": "Be_Si–P_C", "note": "It lies on the hexagonal site of Si and the quasi-cubic site of C. Its own record has further notes.", "HSE06": 0.27, "DD-r²SCAN": 0.25, "HISS": 0.42, "r²SCAN": 0.15}, {"member": "Be_Si–Cl_C", "note": "It lies on the hexagonal site of C and the quasi-cubic site of Si. Its own record has further notes.", "HSE06": 0.56, "DD-r²SCAN": 0.67, "HISS": 0.69, "r²SCAN": 0.57}, {"member": "Be_Si–Sc_Si", "note": "It lies on the quasi-cubic site of Si and the quasi-cubic site of Si. Its own record has further notes.", "HSE06": 0.55, "DD-r²SCAN": 0.56, "HISS": 0.66, "r²SCAN": 0.42}], "agreement": {"margin": 0.03, "all methods": {"on_each_member's_sign": {"agree": 4, "disagree": 0}, "on_each_pair's_order": {"agree": 4, "disagree": 0, "too_close_to_tell": 2}}, "DD-r²SCAN against HSE06": {"on_each_member's_sign": {"agree": 4, "disagree": 0}, "on_each_pair's_order": {"agree": 5, "disagree": 0}, "mean_difference": 0.0525, "mean_absolute_difference_as_percent_of_the_mean_size": 12.6, "mean_absolute_difference_in_changes_between_members_as_percent_of_their_mean_size": 47.6}, "HISS against HSE06": {"on_each_member's_sign": {"agree": 4, "disagree": 0}, "on_each_pair's_order": {"agree": 5, "disagree": 0}, "mean_difference": 0.137, "mean_absolute_difference_as_percent_of_the_mean_size": 27.6, "mean_absolute_difference_in_changes_between_members_as_percent_of_their_mean_size": 16.5}, "r²SCAN against HSE06": {"on_each_member's_sign": {"agree": 4, "disagree": 0}, "on_each_pair's_order": {"agree": 4, "disagree": 0, "too_close_to_tell": 2}, "mean_difference": -0.065, "mean_absolute_difference_as_percent_of_the_mean_size": 14.1, "mean_absolute_difference_in_changes_between_members_as_percent_of_their_mean_size": 50.5}}}, {"quantity": "the classical barrier to capturing a hole, in eV, where the level is in the gap and the curves give one under 2.5", "methods_and_checks": ["DFT, in supercells of 120 to 224 sites, with the screened hybrid HSE06, r²SCAN with 1/ε∞ of exact exchange (DD-r²SCAN), the middle-range hybrid HISS and plain r²SCAN. Each has its own band edges and its own curves, along the line between the two charges' minima. A small v is a vacancy. These missed their lab check: half of 16 in HSE06 were 0.12 to 2.3 eV where the measured activation energy is under 0.09, so a high one doesn't show that the real capture is slow."], "members": [{"member": "Be_Si–F_C", "note": "It lies on the hexagonal site of Si and the quasi-cubic site of C. 0 is never the stable charge. Its own record has further notes."}, {"member": "Be_Si–P_C", "note": "It lies on the hexagonal site of Si and the quasi-cubic site of C. Its own record has further notes.", "HSE06": 0.01, "DD-r²SCAN": 0.0, "HISS": 0.01}, {"member": "Be_Si–Cl_C", "note": "It lies on the hexagonal site of C and the quasi-cubic site of Si. Its own record has further notes. HSE06's, DD-r²SCAN's and HISS's rest on an extended curve."}, {"member": "Be_Si–Sc_Si", "note": "It lies on the quasi-cubic site of Si and the quasi-cubic site of Si. Its own record has further notes.", "HSE06": 0.01, "DD-r²SCAN": 0.0, "HISS": 0.0}]}]}